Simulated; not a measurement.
{"formula": "BaMnVF7", "space_group": "C2/c", "property": "relaxed structure and formation energy", "method": {"name": "r²SCAN+U (U = 1.7 eV on Mn and 1 eV on V)", "program": "dft", "known_error": "On oxides and halides with a U in our tests, it missed measured formation enthalpies by 0.03 eV per atom and volumes by 1% on average. Its competing phases and elements may have used any of our builds. Put on one zero, their energies agreed within 0.13 meV per atom in nine of ten, but about one magnetic run in fifty ended in another state."}, "notes": ["The hull is built from a list of measured and predicted phases of these elements, in the same method. Most of those were relaxed by a learned potential and then loosely by DFT, which in a few left the potential's cell as it was.", "The energies of the metals with a U, and of O₂, F₂ and Cl₂, each have a shift that is fitted to measured formation enthalpies.", "In our tests on fluorides of Cr and Co, the method favoured the metal's higher valence by about 0.2 eV per metal atom, which bears on the energy above the hull.", "A label such as V1 counts that element's sites, in the structure's order.", "The formation energy is relative to bcc Ba, Mn's fitted energy, V's fitted energy and F₂'s fitted energy.", "In our tests on five chlorides and bromides, the gap in r²SCAN with a U was up to 1.5 eV too narrow. We have tested no fluoride, whose gap may be several eV too narrow.", "r²SCAN+U can choose the wrong magnetic order, or give one to a crystal that really has none."], "caution": "Some of these results are doubtful; see the notes after them.", "values": {"formation_energy_eV_per_atom": -3.415, "energy_above_hull_meV_per_atom": 50, "band_gap_eV": 1.78, "gap_is_direct": true, "least_direct_gap_eV": 1.78, "density_g_per_cm3": 4.68, "volume_Å3_per_atom": 13.34, "magnetic_order": "ferromagnetic", "kind_of_order_is_decided_in_this_method": false, "net_moment_μB_per_formula_unit": 7.0, "dimensions_of_bonding": 3, "is_polar": false, "nearest_neighbours_Å": {"V–F": 1.92, "Mn–F": 2.03, "Ba–F": 2.63}, "neighbours": {"Ba": "10 F at 2.63 to 3.06 Å [1 more F at 3.33 Å]", "Mn": "7 F at 2.03 to 2.33 Å", "V1": "6 F (2 at 1.92, 2 at 1.93 and 2 at 2.02 Å) [VF₆ octahedron, angles 79 to 101°]", "V2": "8 F at 1.95 to 2.32 Å", "F1, F3 and F4": "1 V at 1.92 to 2.00 Å, 1 Mn at 2.08 to 2.16 Å (V–F–Mn 110 to 120°) and 1 Ba at 2.66 to 2.82 Å", "F2": "2 V at 2.02 and 2.32 Å, 1 Mn at 2.33 Å and 1 Ba at 2.79 Å", "F5": "1 V at 1.93 Å, 1 Mn at 2.29 Å (V–F–Mn 119°) and 2 Ba at 2.90 and 3.06 Å", "F6": "1 Mn at 2.16 Å, 1 V at 2.22 Å (Mn–F–V 102°) and 2 Ba at 2.72 and 2.90 Å", "F7": "1 Mn at 2.03 Å and 2 Ba at 2.63 and 2.76 Å"}, "shortest_distances_of_other_pairs_Å": {"Mn–V": 3.35, "Ba–Mn": 3.64, "V–V": 3.9}, "lowest_mixture_of_other_formulas": [{"formula": "BaVF5", "space_group": "P2_12_12_1", "share_of_atoms": 0.7, "formation_energy_eV_per_atom": -3.684, "structure_is_by_analogy": true}, {"formula": "MnF2", "space_group": "P4_2/mnm", "share_of_atoms": 0.3, "formation_energy_eV_per_atom": -2.953, "structure_is_from": "the Materials Project"}], "energy_above_that_mixture_meV_per_atom": 50}, "structure": {"cell": {"a": 13.276, "b": 5.17, "c": 15.543, "beta": 89.9}, "sites": [["Ba", "8f", 0.1992, 0.4392, 0.3711], ["Mn", "8f", 0.0998, 0.4602, 0.125], ["V", "4a", 0, 0, 0], ["V", "4e", 0, 0.9346, 0.25], ["F", "8f", 0.0252, 0.3242, 0.8387], ["F", "8f", 0.0242, 0.1409, 0.3806], ["F", "8f", 0.0829, 0.3042, -0.0029], ["F", "8f", 0.1068, 0.202, 0.2331], ["F", "8f", 0.1184, 0.1892, 0.536], ["F", "8f", 0.1449, 0.2607, 0.7205], ["F", "8f", 0.2496, 0.0738, 0.8957]], "relaxed_in": "r²SCAN+U (U = 1.7 eV on Mn and 1 eV on V)", "before_relaxation": {"source": "a calculated one from the Materials Project", "space_group": "C2/c", "cell": {"a": 14.008, "b": 5.324, "c": 15.209, "beta": 90.01}, "sites": [["Ba", "8f", 0.1938, 0.455, 0.3765], ["Mn", "8f", 0.1134, 0.4842, 0.1274], ["V", "4a", 0, 0, 0], ["V", "4e", 0, 0.9436, 0.25], ["F", "8f", 0.0165, 0.3475, 0.833], ["F", "8f", 0.0415, 0.098, 0.3751], ["F", "8f", 0.0739, 0.3086, 0.0057], ["F", "8f", 0.1052, 0.1843, 0.2198], ["F", "8f", 0.1155, 0.1826, 0.5381], ["F", "8f", 0.1673, 0.2775, 0.726], ["F", "8f", 0.2482, 0.0679, 0.914]]}}, "notes_on_the_results": {"notes": ["DFT reaches this structure both by itself and after a learned potential has taken the relaxation's first steps. No distortion of lower symmetry was looked for, except any that an order of spins or orbitals brings, so the crystal may be unstable against one.", "Through its 10 F, Ba shares a face with 1 Mn, edges with 1 Ba, 3 Mn and 3 V, and corners with 4 Ba, 1 Mn and 3 V. Through its 7 F, Mn shares a face with 1 Ba, edges with 3 Ba and 3 V, and corners with 1 Ba and 1 V. Through its 6 F, V1 shares edges with 2 Ba and 2 Mn, and corners with 4 Ba, 2 Mn and 2 V (V–F–V 128°). Through its 8 F, V2 shares edges with 4 Ba and 4 Mn, and corners with 2 Ba and 2 V.", "Another structure of this formula, one built by analogy with a form of BaMnFeF₇, in space group P2_1/c, lies 48 meV per atom below the crystal. That structure has a formation energy of −3.463 eV per atom and 13.9 Å³ per atom, and is listed with 40 atoms in its primitive cell. On its own mesh of k-points, that structure's gap is 1.8 eV in r²SCAN+U (a full calculation may find another magnetic order, and a gap that differs by about 1 eV).", "The magnetic order is undecided, since the lowest states are too close to rank with confidence.", "Occupations of the d shells' natural orbitals, out of 1 for each spin, with U = 1.7 eV on Mn and 1 eV on V: Mn, majority 1.00 × 3, 0.99 × 2 and minority 0.07, 0.05, 0.04, 0.03, 0.02; V1, majority 0.99 × 2, 0.23, 0.17, 0.12 and minority 0.19, 0.16, 0.09, 0.07, 0.06; V2, majority 0.99 × 2, 0.18, 0.17, 0.16 and minority 0.14 × 2, 0.12, 0.07, 0.05.", "The electrons with a U may settle in several states, and this is the lowest that a search found in this cell.", "The band gap is direct, at Γ. Both edges of the gap belong to the majority spin."]}, "run_times": {"relaxation_and_ground_state": ["The learned potential PET-OMat, first guess at the structure, which DFT may not use (40 atoms): 16 s on 4 vCPUs (AMD EPYC).", "r²SCAN+U single point, 56 runs (spin-polarised): from 11 s (40 atoms, 12 k-points, light settings) to 3.1 min (160 atoms, 16 k-points, light settings) on 16 vCPUs (AMD EPYC), summing to 34 min.", "r²SCAN+U search for the lowest filling of the orbitals, 3 runs (40 atoms, spin-polarised, light settings): from 42 s to 5.8 min (both of those: 9 k-points) on 4 vCPUs (AMD EPYC), summing to 10 min.", "r²SCAN+U relaxation, 2 runs (40 atoms, spin-polarised): 34 s (12 k-points, 8 steps) and 40 s (24 k-points, 6 steps) on 16 vCPUs (AMD EPYC).", "r²SCAN+U single point with band energies, 2 runs (40 atoms, 80 k-points, spin-polarised): 47 s (bands at 13 k-points) and 81 s (bands at 34 k-points) on 16 vCPUs (AMD EPYC).", "Together these used 11 vCPU-hours."]}}